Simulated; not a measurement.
{"formula": "Zr2ON2", "space_group": "Cm", "property": "refractive index and optical absorption", "method": {"name": "r²SCAN by independent particles, moved to HSE06's gap, without excitons, local fields, phonons or spin–orbit coupling", "program": "dft", "known_error": "In our tests on 54 crystals with direct gaps over 1.2 eV, it missed the refractive index measured below the gap by 3% on average, while Abbe numbers were about a quarter too high, and absorption near the edge was often only half the measured."}, "notes": ["The onsets share the error of HSE06's gap. In our tests on 150 semiconductors to which it gave 1 to 4 eV, HSE06 missed the measured gap by 0.3 eV on average, and was up to about 1 eV too narrow in ionic ones.", "Coordinates of k are in the reciprocal axes of the conventional cell.", "The remaining notes are on the crystal's structure and ground state.", "The gap in r²SCAN is typically 20 to 30% too narrow, by our tests."], "structure": {"cell": {"a": 13.577, "b": 3.317, "c": 12.714, "beta": 122.11}, "sites": [["Zr", "2a", 0, 0, 0], ["Zr", "2a", 0.0042, 0, 0.5149], ["Zr", "2a", 0.2379, 0, 0.2561], ["Zr", "2a", 0.2584, 0, 0.7978], ["Zr", "2a", 0.4944, 0, 0.7428], ["Zr", "2a", 0.5105, 0, 0.2874], ["Zr", "2a", 0.7401, 0, 0.5386], ["Zr", "2a", 0.7506, 0, 0.0359], ["O", "2a", 0.0219, 0, 0.1835], ["O", "2a", 0.1311, 0, 0.8794], ["O", "2a", 0.2993, 0, 0.6575], ["O", "2a", 0.7224, 0, 0.3628], ["N", "2a", 0.107, 0, 0.4318], ["N", "2a", 0.3291, 0, 0.1483], ["N", "2a", 0.4193, 0, 0.3919], ["N", "2a", 0.4541, 0, 0.8825], ["N", "2a", 0.6262, 0, 0.6589], ["N", "2a", 0.6481, 0, 0.1181], ["N", "2a", 0.8193, 0, 0.9205], ["N", "2a", 0.9265, 0, 0.6248]], "relaxed_in": "r²SCAN", "starting_structure": "a calculated one from the Alexandria database"}, "values": {"refractive_index_at_long_wavelengths": 2.68, "electronic_permittivity": 7.18, "refractive_index_at_589_nm": 2.83, "refractive_index_at_589_nm_by_polarisation": {"at 4° from a": 2.73, "along b": 2.85, "nearly perpendicular to the ab plane": 2.9}, "birefringence_at_long_wavelengths": 0.127, "birefringence_at_589_nm": 0.167, "abbe_number": 14, "onset_of_direct_absorption_at_1_per_μm_eV": 2.98, "onset_above_band_gap_eV": 0.3, "onset_of_direct_absorption_at_10_per_μm_eV": 3.6, "direct_absorption_at_589_nm_per_μm": 0, "efficiency_of_an_ideal_solar_cell_0.5_μm_thick_by_direct_absorption_percent": 4.3}, "ground_state": {"method": "r²SCAN", "program": "dft", "energy_above_hull_meV_per_atom": 71, "magnetic_order": "none"}, "notes_on_the_results": {"notes": ["Every transition is moved up by 0.72 eV, which makes the least direct gap 2.97 eV, as in HSE06. The band gap in HSE06 is 2.68 eV, and without phonons nothing is absorbed between the two.", "The transition across r²SCAN's least direct gap, at a point near k = (0.4, 0, −0.42), is weak: its Kane energy 2|p|²/m is 0.35 eV, as a mean over polarisations. The first transition at that point whose mean Kane energy is 1 eV or more lies 0.98 eV higher.", "The polarisations' onsets lie close together: their spread, from where one reaches 1 per μm to where all do, is 0.08 eV.", "Up to 10 eV, the mean ε₂, smoothed by 0.1 eV, has a peak of 9.3 at 7.2 eV.", "Sunlight (AM1.5G) offers 4.2 mA/cm² above the band gap of 2.68 eV, of which a film 500 nm thick on a mirror, with no reflection at its front, absorbs 2.0 by direct transitions. With only the radiative loss of a perfect absorber with that gap, a film's efficiency would be 4.3%.", "The remaining notes are on the crystal's structure and ground state.", "The crystal lies 71 meV per atom above another structure of this formula, one from the Materials Project in space group P1."]}, "run_times": {"this_property": ["HSE06 single point with band energies (20 atoms, 48 k-points, bands at 4 k-points): 56 s on 16 vCPUs (Intel Xeon).", "r²SCAN single point with independent-particle optics (20 atoms, 80 k-points, 20-point k-mesh for the optics, 175 bands, k·p interpolation between the k-points): 2.5 min on 4 vCPUs (Intel Xeon).", "r²SCAN single point with independent-particle optics (20 atoms, 80 k-points, 1 k-point for the optics, 68 empty bands): 71 s on 4 vCPUs (Intel Xeon).", "Together these used 29 vCPU-minutes."]}}